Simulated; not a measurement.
{"formula": "K2SrMgSb2", "space_group": "Pmc2_1", "property": "electric field gradients and quadrupole couplings", "method": {"name": "r²SCAN+rVV10", "program": "dft", "known_error": "In our tests on 74 crystals, 83 quadrupole couplings of various elements lay typically 10% from the measured ones, and within 25% four times in five, though small ones can be far off."}, "notes": ["The gradients are for atoms at rest. Vzz is the tensor's principal value of largest size. A coupling is the size of eQVzz/h, for the isotope's tabulated quadrupole moment Q (Stone, IAEA, INDC(NDS)-0833, 2021). A site's number counts its element's sites in the structure's order.", "Spin–orbit coupling is left out, which can move the gradients at and beside Sb. In our tests it moved some heavy elements' by next to nothing, and Bi's in Bi₂Se₃ by over half.", "The remaining notes are on the crystal's structure and ground state.", "Without spin–orbit coupling, a narrow gap in r²SCAN+rVV10 of a compound of Sb, Te, Hg or Tl can be too wide as well as too narrow.", "With spin–orbit coupling a gap in r²SCAN+rVV10 is usually too narrow, so it needn't be nearer the real one than the gap without."], "caution": "Some of these results are doubtful; see the notes after them.", "structure": {"cell": {"a": 4.988, "b": 9.792, "c": 8.183}, "sites": [["K", "2a", 0, 0.1589, 0], ["K", "2b", 0.5, 0.0773, 0.3103], ["Sr", "2a", 0, 0.4534, 0.3335], ["Mg", "2b", 0.5, 0.325, 0.6796], ["Sb", "2a", 0, 0.1895, 0.5894], ["Sb", "2b", 0.5, 0.3917, 0.0458]], "relaxed_in": "r²SCAN+rVV10", "starting_structure": "a calculated one, made by putting other elements into a structure from the Materials Project or the Crystallography Open Database and relaxing it with the learned potential PET-OMat"}, "values": {"sites": {"K1": {"Vzz_1e21_V_per_m2": -1.9, "asymmetry": 0.45, "isotope": "39K", "quadrupole_coupling_size_MHz": 2.77, "highest_NQR_line_MHz": 1.43}, "K2": {"Vzz_1e21_V_per_m2": 1.62, "asymmetry": 0.39, "isotope": "39K", "quadrupole_coupling_size_MHz": 2.36, "highest_NQR_line_MHz": 1.21}, "Sr": {"Vzz_1e21_V_per_m2": 2.57, "asymmetry": 0.04, "isotope": "87Sr", "quadrupole_coupling_size_MHz": 18.9, "highest_NQR_line_MHz": 3.16}, "Mg": {"Vzz_1e21_V_per_m2": -0.75, "asymmetry": 0.71, "isotope": "25Mg", "quadrupole_coupling_size_MHz": 3.6, "highest_NQR_line_MHz": 0.999}, "Sb1": {"Vzz_1e21_V_per_m2": -9.92, "asymmetry": 0.72, "Vzz_axis": "at 88° to its shortest bond (to Mg)", "isotope": "121Sb", "quadrupole_coupling_size_MHz": 130, "highest_NQR_line_MHz": 36.1}, "Sb2": {"Vzz_1e21_V_per_m2": -11.2, "asymmetry": 0.96, "Vzz_axis": "along a", "isotope": "121Sb", "quadrupole_coupling_size_MHz": 147, "highest_NQR_line_MHz": 39.0}}}, "ground_state": {"method": "r²SCAN+rVV10", "program": "dft", "energy_above_hull_meV_per_atom": 2, "magnetic_order": "none"}, "notes_on_the_results": {"notes": ["By Löwdin's projections, Sb1's p orbital along the axis of Vzz holds 1.61 electrons, and the two across it 1.54 each on average; Sb2's p orbital along the axis of Vzz holds 1.50 electrons, and the two across it 1.49 each on average. These counts move charge from anions to cations, so they compare only between sites with like neighbours, and to about 0.03 electron. In our tests an imbalance of under 0.2 electron followed the gradient poorly.", "Where the asymmetry is near 1, Vzz's sign and axis say little."]}, "run_times": {"this_property": ["r²SCAN+rVV10 single point with electric field gradients (12 atoms, 108 k-points): 69 s on 4 vCPUs (Intel Xeon).", "r²SCAN+rVV10 single point (12 atoms, 108 k-points): 2.4 min on 4 vCPUs (Intel Xeon).", "Together these used 14 vCPU-minutes."]}}